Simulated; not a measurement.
{"formula": "TlMnScSe3", "space_group": "Cmcm", "property": "altermagnetism and spin splitting", "method": {"name": "r²SCAN+rVV10", "program": "dft", "known_error": "Its classing of a given order agreed with a second analysis for all 137 antiferromagnets in our tests, so it is as sure as the calculated order and structure."}, "notes": ["In the calculated order, spins are opposed in all of the Mn–Mn pairs at 3.95 Å and in none at 5.44 Å. The real crystal's pattern can be another.", "The values leave out spin–orbit coupling.", "The remaining notes are on the crystal's structure and ground state.", "Without a U, the gap in r²SCAN+rVV10 of a compound with moments on an open d shell can be several times too narrow.", "r²SCAN+rVV10 can choose the wrong magnetic order, or give one to a crystal that really has none."], "structure": {"cell": {"a": 3.945, "b": 14.312, "c": 10.529}, "sites": [["Tl", "4c", 0, 0.2554, 0.25], ["Mn", "4c", 0, 0.5472, 0.25], ["Sc", "4a", 0, 0, 0], ["Se", "4c", 0, 0.9397, 0.25], ["Se", "8f", 0, 0.3718, 0.5446]], "relaxed_in": "r²SCAN+rVV10", "starting_structure": "a calculated one from the Alexandria database"}, "values": {"is_altermagnet": false, "largest_spin_moment_within_a_sphere_μB": 4.03}, "ground_state": {"method": "r²SCAN+rVV10", "program": "dft", "energy_above_hull_meV_per_atom": 30, "magnetic_order": "antiferromagnetic"}, "notes_on_the_results": {"notes": ["It isn't an altermagnet, since a translation takes one spin's atoms to the other's, which makes the two spins' bands the same at every k-point. None of the orders that were searched is one."]}}